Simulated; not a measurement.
{"formula": "Mg14GaSb", "space_group": "Amm2", "property": "Mössbauer parameters", "of": {"nucleus": "121Sb"}, "method": {"name": "r²SCAN", "program": "dft", "known_error": "In our tests its isomer shifts missed 16 measured ones by 0.5 mm/s on average, and its quadrupole couplings missed 83 measured ones of various elements, three of them Sb's, by 10% in the median."}, "notes": ["The parameters are for atoms at rest. Velocities are for the γ ray of 37.13 keV. The coupling is eQVzz, for the ground level's tabulated quadrupole moment Q of −543 mb (Stone, IAEA, INDC(NDS)-0833, 2021).", "The isomer shift is against InSb, from the density at the nucleus by a straight line that is fitted to the measured shifts of 16 sites. In our tests that line put InSb itself at +0.47 mm/s, and not at zero. How well it ranks similar crystals hasn't been tested.", "Spin–orbit coupling is left out, which can move the gradients at and beside Sb. In our tests it moved some heavy elements' by next to nothing, and Bi's in Bi₂Se₃ by over half."], "caution": "The crystal's structure or ground state is in some doubt; see the notes after the results.", "structure": {"cell": {"a": 10.247, "b": 6.369, "c": 10.901}, "sites": [["Mg", "2a", 0, 0, -0.0005], ["Mg", "2a", 0, 0, 0.5], ["Mg", "4c", 0.2476, 0, 0.1695], ["Mg", "4c", 0.2523, 0, 0.6679], ["Mg", "4d", 0, 0.2497, 0.7515], ["Mg", "4e", 0.5, 0.2499, 0.7494], ["Mg", "8f", 0.2553, 0.246, 0.4188], ["Ga", "2b", 0.5, 0, 0.5047], ["Sb", "2b", 0.5, 0, 0.0035]], "relaxed_in": "r²SCAN", "starting_structure": "a calculated one from the Alexandria database"}, "values": {"sites": {"Sb": {"isomer_shift_mm_per_s": -1.22, "quadrupole_coupling_mm_per_s": 1.83, "Vzz_1e21_V_per_m2": -4.17, "asymmetry": 0.49, "Vzz_axis": "along c"}}}, "ground_state": {"method": "r²SCAN", "program": "dft", "energy_above_hull_meV_per_atom": 81, "magnetic_order": "none"}, "notes_on_the_results": {"notes": ["By Löwdin's projections, Sb's valence shell holds 1.85 s and 4.40 p electrons, of which the p orbital along the axis of Vzz holds 1.57 electrons, and the two across it 1.42 each on average. These counts move charge from anions to cations, so they compare only between sites with like neighbours, and to about 0.03 electron. In our tests an imbalance of under 0.2 electron followed the gradient poorly. In a few test crystals an s electron was worth about −19 mm/s of shift, and a p electron +1.", "The remaining notes are on the crystal's structure and ground state.", "Another structure of this formula, one from the Materials Project in space group P-6m2, lies 14 meV per atom below the crystal."]}, "run_times": {"this_property": ["r²SCAN single point with electric field gradients, 2 runs (16 atoms): 23 s (256 k-points) and 31 s (600 k-points) on 16 vCPUs (AMD EPYC).", "r²SCAN single point (16 atoms, 576 k-points): 45 s on 16 vCPUs (AMD EPYC).", "Together these used 26 vCPU-minutes."]}}